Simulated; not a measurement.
{"formula": "Sc5Co4Ga", "space_group": "P4/mmm", "property": "magnetic moments under pressure", "method": {"name": "r²SCAN, from cells of slightly less and more volume with the shape and atoms relaxed, at 0 K", "program": "dft", "known_error": "In our tests of r²SCAN on three strongly magnetic metals, the net moment's fall with pressure was within 12% of the measured one in two of them, but three times too small in YFe₂, and in 29 crystals whose d ln m/d ln V was 1 or more, another meta-GGA found no magnetic order in half, and typically differed by a factor of two in the rest."}, "notes": ["The remaining notes are on the crystal's structure and ground state.", "r²SCAN puts the magnetic metals Cr, Fe and Co too low in energy beside many of their compounds, so one that has been made can seem unstable, most of all where that element is among its competing phases.", "r²SCAN can give a metal moments that are too large, or that the real one lacks, and can choose the wrong order."], "structure": {"cell": {"a": 3.184, "c": 16.003}, "sites": [["Sc", "1a", 0, 0, 0], ["Sc", "2g", 0, 0, 0.1937], ["Sc", "2g", 0, 0, 0.3865], ["Co", "2h", 0.5, 0.5, 0.0978], ["Co", "2h", 0.5, 0.5, 0.2959], ["Ga", "1d", 0.5, 0.5, 0.5]], "relaxed_in": "r²SCAN", "starting_structure": "a calculated one from the Open Quantum Materials Database"}, "values": {"log_moment_slope_with_log_volume": 1.85, "hydrostatic_bulk_modulus_GPa": 95.3}, "ground_state": {"method": "r²SCAN", "program": "dft", "energy_above_hull_meV_per_atom": 5, "magnetic_order": "antiferromagnetic"}, "notes_on_the_results": {"notes": ["With 2% less and more volume (steps of 0.02 in ln V), and the shape and atoms relaxed, in the same magnetic order, the pressure changes by +1.99 and −1.82 GPa, which is a bulk modulus of 95.3 GPa. Each 1% of volume changes a by 0.32% and c by 0.36%.", "The integral of the spin density's size, which is 0.88 μB per atom, changes by −3.71% when squeezed and by +3.71% when stretched, so d ln m/d ln V is 1.85."]}, "run_times": {"this_property": ["r²SCAN relaxation in a fixed cell, 7 runs (20 atoms, 256 k-points, spin-polarised): from 39 s (1 step) to 2.3 min (4 steps) on 16 vCPUs (Intel Xeon), summing to 9.4 min."]}}